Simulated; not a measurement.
{"formula": "BP", "space_group": "F-43m", "property": "a dopant's or impurity's charge states, levels and formation energy", "of": {"defect": "Ir on B's site"}, "series": ["Guests on B's site in BP (F-43m)", "Ir on B's site in different crystals"], "results": {"r²SCAN": {"method": {"name": "r²SCAN supercell at one k-point, searched from several starting structures in PBEsol, corrected for its size, and set against HSE06's band edges, with the energies of the states that are stable or nearly so from a larger supercell of 128 atoms at four k-points", "program": "VASP 6.6.1 for the supercells and the alignment of the band edges, and our DFT code for the host's permittivities, gap in HSE06 and competing phases, with our own scripts for the search, the relaxations and the size correction", "known_error": "As it's run here, against 33 measured levels of 4d and 5d metals on a site (21 in Si or Ge), this method was 0.18 eV off on average, or 14% of the gap (35% at worst), and mostly too high, where guessing mid-gap is 26% off. Any that it didn't find in the gap (5) count as at its edge. That passed our mark. The tests of the method as it's run here weren't blind: the calculation, and our rules for which values count, were refined after results on those cases had been seen, though nothing was fitted to them. Formation energies were checked only for 8 interstitial 3d metals in Si, and were 0.43 eV (16%) from measured ones on average, and mostly too low.", "formation_energies": "They are VASP's, all lowered by 0.07 eV, which is our DFT code's difference from it on single points at a charge of 0, each with its own elements. That is because VASP's PAW files here are lighter."}, "values": {"host_band_gap_in_HSE06_eV": 1.96, "stable_charges": [2, 1, 0, -1], "transition_levels": [{"charges": "+2/+1", "above_valence_band_eV": 0.38, "below_conduction_band_eV": 1.58}, {"charges": "+1/0", "above_valence_band_eV": 0.97, "below_conduction_band_eV": 0.99}, {"charges": "0/-1", "above_valence_band_eV": 1.92, "below_conduction_band_eV": 0.05}], "formation_energy_with_fermi_level_at_valence_band_top_eV": {"+2": 2.7, "+1": 3.08, "0": 4.05, "-1": 5.97, "-2": 8.62}, "formation_energy_with_fermi_level_in_mid_gap_eV": 4.05, "growth_for_these_energies": {"favours_the_defect": "most", "chemical_potentials_from_elements_at_0_K_eV": {"Ir": -1.08, "B": -0.26}, "in_equilibrium_with": ["solid B₆P from the Materials Project", "solid IrP₂ from the Materials Project"]}, "unpaired_electrons": {"+2": 0, "+1": 1, "0": 0, "-1": 1}, "capture_of_a_carrier": {"doubt": "In r²SCAN a larger supercell with four k-points makes the relaxation energy 52% lower. If the defect's level is nearly degenerate, those four can hide a real Jahn–Teller distortion, and that cell's value may itself be too low. Neither cell's value is known to be right. This capture's own is the first cell's, so it and the distance, Huang–Rhys factor, barrier and emission that go with it can't be trusted. The zero-phonon line doesn't depend on it.", "charge_before": 1, "captures": "electron", "zero_phonon_line_eV": 0.99, "relaxation_energy_eV": 0.29, "mean_phonon_energy_meV": 45, "huang_rhys_factor": null, "classical_barrier_to_nonradiative_capture_eV": null, "emission_peak_if_radiative_eV": null, "emission_width_at_300_K_eV": null}}, "bader_charges": {"method": "Bader's partition of r²SCAN's density in our DFT code, on VASP's structures and spins, in units of e. They are usually much smaller than formal charges.", "by_the_cell's_charge": {"+2": {"guest": -0.41, "atom_that_it_replaces": 0.67, "nearest_neighbours": [{"element": "P", "count": 4, "mean_charge": -0.47, "in_the_perfect_crystal": -0.67}]}, "+1": {"guest": -0.48, "atom_that_it_replaces": 0.67, "nearest_neighbours": [{"element": "P", "count": 4, "mean_charge": -0.47, "in_the_perfect_crystal": -0.67}]}, "0": {"guest": -0.54, "atom_that_it_replaces": 0.67, "nearest_neighbours": [{"element": "P", "count": 4, "mean_charge": -0.41, "in_the_perfect_crystal": -0.67}]}, "−1": {"guest": -0.61, "atom_that_it_replaces": 0.67, "nearest_neighbours": [{"element": "P", "count": 4, "mean_charge": -0.42, "in_the_perfect_crystal": -0.67}]}}}, "second_code": {"method": "Our DFT code repeated the stable states in r²SCAN as single points on VASP's structures and spins, with its own PAW files and its own energies of the elements. It then searched each for a lower electronic state, with the spin free and the atoms held. The structures, the band edges, any change in a larger supercell and any hydrogen-like estimate are taken from the first calculation, so those aren't checked.", "levels_above_valence_band": {"(+2/+1)": {"VASP_eV": 0.38, "dft_eV": 0.4, "difference_as_percent_of_the_gap": 1.3}, "(+1/0)": {"VASP_eV": 0.97, "dft_eV": 0.96, "difference_as_percent_of_the_gap": -0.8}, "(0/−1)": {"VASP_eV": 1.92, "dft_eV": 1.9, "difference_as_percent_of_the_gap": -0.7}}, "formation_energy_from_the_elements_in_mid_gap": {"VASP_eV": 3.31, "dft_eV": 3.24, "difference_as_percent": -2.0}, "search_by_charge": {"+2": "It found no state more than 0.05 eV lower.", "+1": "It found no state more than 0.05 eV lower.", "0": "It found no state more than 0.05 eV lower.", "−1": "It found no state more than 0.05 eV lower."}}, "g0w0": {"method": "Our DFT code ran G₀W₀ from r²SCAN, without spin–orbit coupling, on the host's own cell, with a k-mesh of 5×5×5, and on the defect's closed shells, with the supercell's 54 sites and one k-point. A closed shell's quasiparticle gives the level with the atoms held, and our own code corrects that for the cell's size, taking its charge as a point. VASP's energy of the relaxation that follows is added where an electron leaves, and subtracted where one arrives. A level that takes several electrons at once is the mean of its steps. These levels weren't converged in the cell's size or checked against measurements, and a d or f level can depend strongly on the functional from which G₀W₀ starts.", "host's_gap_eV": 2.16, "levels": {"(+2/+1)": {"r²SCAN's_level_as_percent_of_HSE06's_gap": 19, "G₀W₀'s_level_above_its_valence_band_eV": 0.3, "as_percent_of_its_gap": 14, "steps": [{"from_charge": 2, "to_charge": 1, "G₀W₀'s_level_with_the_atoms_held_eV": 0.31, "r²SCAN's_relaxation_energy_eV": 0.25, "change_in_a_larger_supercell_eV": 0.25}]}, "(+1/0)": {"r²SCAN's_level_as_percent_of_HSE06's_gap": 50, "G₀W₀'s_level_above_its_valence_band_eV": 1.03, "as_percent_of_its_gap": 48, "steps": [{"from_charge": 0, "to_charge": 1, "G₀W₀'s_level_with_the_atoms_held_eV": 0.42, "r²SCAN's_relaxation_energy_eV": 0.32, "change_in_a_larger_supercell_eV": 0.29}]}, "(0/−1)": {"r²SCAN's_level_as_percent_of_HSE06's_gap": 98, "G₀W₀'s_level_above_its_valence_band_eV": 1.9, "as_percent_of_its_gap": 88, "steps": [{"from_charge": 0, "to_charge": -1, "G₀W₀'s_level_with_the_atoms_held_eV": 2.06, "r²SCAN's_relaxation_energy_eV": 0.09, "change_in_a_larger_supercell_eV": -0.07}]}}}}, "HSE06": {"method": {"name": "HSE06 supercell at one k-point, with the atoms relaxed from where r²SCAN left them after a search in PBEsol, and corrected for its size, with r²SCAN's changes of energy in a larger supercell of 128 atoms at four k-points", "program": "Our DFT code, after the semilocal runs in VASP 6.6.1, with our own scripts for the search, the relaxations and the size correction", "known_error": "As it's run here, against 33 measured levels of 4d and 5d metals on a site (21 in Si or Ge), this method was 0.12 eV off on average, or 10% of the gap (32% at worst), and mostly too high, where guessing mid-gap is 26% off. Any that it didn't find in the gap (6) count as at its edge. That passed our mark. The tests of the method as it's run here weren't blind: the calculation, and our rules for which values count, were refined after results on those cases had been seen, though nothing was fitted to them."}, "values": {"host_band_gap_eV": 1.96, "stable_charges": [2, 1, 0, -1], "transition_levels": [{"charges": "+2/+1", "above_valence_band_eV": 0.28, "below_conduction_band_eV": 1.68}, {"charges": "+1/0", "above_valence_band_eV": 0.81, "below_conduction_band_eV": 1.15}, {"charges": "0/-1", "above_valence_band_eV": 1.84, "below_conduction_band_eV": 0.12}], "capture_of_a_carrier": {"doubt": "In r²SCAN a larger supercell with four k-points makes the relaxation energy 52% lower. If the defect's level is nearly degenerate, those four can hide a real Jahn–Teller distortion, and that cell's value may itself be too low. Neither cell's value is known to be right. This capture's own is the first cell's, so it and the distance, Huang–Rhys factor, barrier and emission that go with it can't be trusted. The zero-phonon line doesn't depend on it.", "charge_before": 1, "captures": "electron", "zero_phonon_line_eV": 1.15, "relaxation_energy_eV": 0.32, "mean_phonon_energy_meV": 44, "huang_rhys_factor": null, "classical_barrier_to_nonradiative_capture_eV": null, "emission_peak_if_radiative_eV": null, "emission_width_at_300_K_eV": null}}}, "DD-RSH-CAM": {"method": {"name": "DD-RSH-CAM supercell at one k-point, with the atoms relaxed from where r²SCAN left them after a search in PBEsol, and corrected for its size, with r²SCAN's changes of energy in a larger supercell of 128 atoms at four k-points", "program": "Our DFT code, after the semilocal runs in VASP 6.6.1, with our own scripts for the search, the relaxations and the size correction", "known_error": "As it's run here, against 31 measured levels of 4d and 5d metals on a site (21 in Si or Ge), this method was 0.17 eV off on average, or 13% of the gap (32% at worst), and mostly too high, where guessing mid-gap is 25% off. Any that it didn't find in the gap (6) count as at its edge. That passed our mark. It gave no value for 2 more. The tests of the method as it's run here weren't blind: the calculation, and our rules for which values count, were refined after results on those cases had been seen, though nothing was fitted to them."}, "values": {"host_band_gap_eV": 1.95, "stable_charges": [2, 1, 0, -1], "transition_levels": [{"charges": "+2/+1", "above_valence_band_eV": 0.34, "below_conduction_band_eV": 1.62}, {"charges": "+1/0", "above_valence_band_eV": 0.85, "below_conduction_band_eV": 1.1}, {"charges": "0/-1", "above_valence_band_eV": 1.87, "below_conduction_band_eV": 0.09}], "capture_of_a_carrier": {"doubt": "In r²SCAN a larger supercell with four k-points makes the relaxation energy 52% lower. If the defect's level is nearly degenerate, those four can hide a real Jahn–Teller distortion, and that cell's value may itself be too low. Neither cell's value is known to be right. This capture's own is the first cell's, so it and the distance, Huang–Rhys factor, barrier and emission that go with it can't be trusted. The zero-phonon line doesn't depend on it.", "charge_before": 1, "captures": "electron", "zero_phonon_line_eV": 1.1, "relaxation_energy_eV": 0.3, "mean_phonon_energy_meV": 39, "huang_rhys_factor": null, "classical_barrier_to_nonradiative_capture_eV": null, "emission_peak_if_radiative_eV": null, "emission_width_at_300_K_eV": null}}}}, "formation_energy_from_the_elements_in_mid_gap": {"about": "The guest comes from its element at 0 K, and any atom that it replaces returns to its own, so no compound limits their chemical potentials. The Fermi level is in the middle of HSE06's gap, and each method has its own lowest charge there. The elements have r²SCAN's structures and magnetic orders in each method, but for weak moments and moves worth under 0.05 eV, and any change that r²SCAN found in a larger supercell is added in each. Unless it's noted otherwise, the r²SCAN and rev-vdW-DF2 values are VASP's, shifted by our DFT code's difference from it on single points in r²SCAN. The HSE06 value comes from the same code and supercells as its levels, with no dispersion forces. The rev-vdW-DF2 value comes from single points in VASP on r²SCAN's structures and spins, at each charge within 0.5 eV of the lowest in r²SCAN. HSE06's and rev-vdW-DF2's formation energies haven't been checked against measurements. HSE06's value rests on elemental Ir, and a hybrid is poorly suited to a metal with partly filled d bands.", "r²SCAN": {"program": "VASP, shifted towards our DFT code", "charge": 0, "energy_eV": 3.24}, "HSE06": {"program": "our DFT code", "charge": 0, "energy_eV": 3.12, "by_charge_with_fermi_level_at_valence_band_top_eV": {"+2": 2.03, "+1": 2.32, "0": 3.12, "−1": 4.97}}, "rev-vdW-DF2": {"program": "VASP, shifted towards our DFT code", "charge": 0, "energy_eV": 3.43}, "agreement": {"on_the_sign": "they agree", "spread_eV": 0.31, "spread_as_percent_of_the_mean_size": 9}}, "explaining_quantities": {"about": "These are for the first supercell, and the charges that came out stable, except those whose energy is only an estimate. Each functional relaxes from the last one's structure, and stops once it's predicted to gain under 8 meV more (16 in r²SCAN, after its first step), so distances may be a few hundredths of an Å off its own minimum, or still the last one's. One k-point can split bonds that should be equal, by as much as 6% for a soft centre in a narrow gap, and so a splitting of that size doesn't show a real distortion. A guest's move off its site may be false too. Orbitals are Kohn–Sham ones at the supercell's one k-point, which misses the band edges, and count from that functional's own valence-band top with no correction for the cell's charge, so they aren't transition levels. The nearest atoms needn't all be bonded.", "host_band_edges_on_r²SCAN's_structure_with_the_mean_potentials_aligned": {"r²SCAN": {"valence_band_top_eV": 0.0, "conduction_band_bottom_eV": 1.44}, "HSE06": {"valence_band_top_eV": -0.38, "conduction_band_bottom_eV": 1.58}}, "host_static_permittivity_in_r²SCAN_principal_values": [8.8, 8.8, 8.8], "r²SCAN": {"moments_and_shares": "within VASP's atomic spheres", "nearest_atoms_of_the_replaced_atom_Å": {"P": [1.96, 1.96, 1.97, 1.97]}, "by_charge": {"+2": {"no_atom_moved_in_this_functional": true, "nearest_atoms_Å": {"P": [2.19, 2.19, 2.21, 2.21]}, "guest_off_its_site_Å": 0.08, "largest_move_of_a_host_atom_Å": 0.28, "the_cell's_moment_μB": 0, "highest_filled_orbital": {"eV": -0.63, "percent_on_the_guest": 6}, "lowest_empty_orbital": {"eV": 0.58, "percent_on_the_guest": 47}}, "+1": {"no_atom_moved_in_this_functional": true, "nearest_atoms_Å": {"P": [2.18, 2.19, 2.19, 2.2]}, "guest_off_its_site_Å": 0.09, "largest_move_of_a_host_atom_Å": 0.28, "the_cell's_moment_μB": 1, "moment_on_the_guest_μB": 0.3, "highest_filled_orbital": {"eV": 0.15, "percent_on_the_guest": 42}, "lowest_empty_orbital": {"eV": 0.77, "percent_on_the_guest": 46}}, "0": {"nearest_atoms_Å": {"P": [2.14, 2.16, 2.18, 2.18]}, "guest_off_its_site_Å": 0.26, "largest_move_of_a_host_atom_Å": 0.35, "the_cell's_moment_μB": 0, "highest_filled_orbital": {"eV": 0.26, "percent_on_the_guest": 42}, "lowest_empty_orbital": {"eV": 1.46, "percent_on_the_guest": 42}}, "-1": {"nearest_atoms_Å": {"P": [2.16, 2.16]}, "guest_off_its_site_Å": 0.27, "largest_move_of_a_host_atom_Å": 0.34, "the_cell's_moment_μB": 1, "moment_on_the_guest_μB": 0.27, "highest_filled_orbital": {"eV": 1.34, "percent_on_the_guest": 43}, "lowest_empty_orbital": {"eV": 1.74, "percent_on_the_guest": 42}}}}, "HSE06": {"moments_and_shares": "Hirshfeld's and Voronoi's, in our DFT code", "nearest_atoms_of_the_replaced_atom_Å": {"P": [1.96, 1.96, 1.97, 1.97]}, "by_charge": {"+2": {"no_atom_moved_in_this_functional": true, "nearest_atoms_Å": {"P": [2.19, 2.19, 2.21, 2.21]}, "guest_off_its_site_Å": 0.08, "largest_move_of_a_host_atom_Å": 0.28, "the_cell's_moment_μB": 0, "highest_filled_orbital": {"eV": -0.69, "percent_on_the_guest": 3}, "lowest_empty_orbital": {"eV": 1.13, "percent_on_the_guest": 28}}, "+1": {"nearest_atoms_Å": {"P": [2.19, 2.19, 2.2, 2.2]}, "guest_off_its_site_Å": 0.09, "largest_move_of_a_host_atom_Å": 0.28, "the_cell's_moment_μB": 1, "moment_on_the_guest_μB": 0.33, "highest_filled_orbital": {"eV": 0.14, "percent_on_the_guest": 25}, "lowest_empty_orbital": {"eV": 1.27, "percent_on_the_guest": 27}}, "0": {"nearest_atoms_Å": {"P": [2.16, 2.16, 2.19, 2.19]}, "guest_off_its_site_Å": 0.28, "largest_move_of_a_host_atom_Å": 0.36, "the_cell's_moment_μB": 0, "highest_filled_orbital": {"eV": 0.19, "percent_on_the_guest": 23}, "lowest_empty_orbital": {"eV": 2.02, "percent_on_the_guest": 23}}, "-1": {"nearest_atoms_Å": {"P": [2.18, 2.18]}, "guest_off_its_site_Å": 0.28, "largest_move_of_a_host_atom_Å": 0.35, "the_cell's_moment_μB": 1, "moment_on_the_guest_μB": 0.31, "highest_filled_orbital": {"eV": 1.4, "percent_on_the_guest": 25}, "lowest_empty_orbital": {"eV": 2.28, "percent_on_the_guest": 21}}}}, "DD-RSH-CAM": {"moments_and_shares": "Hirshfeld's and Voronoi's, in our DFT code", "nearest_atoms_of_the_replaced_atom_Å": {"P": [1.96, 1.96, 1.97, 1.97]}, "by_charge": {"+2": {"nearest_atoms_Å": {"P": [2.18, 2.18, 2.2, 2.2]}, "guest_off_its_site_Å": 0.08, "largest_move_of_a_host_atom_Å": 0.27, "the_cell's_moment_μB": 0, "highest_filled_orbital": {"eV": -0.68, "percent_on_the_guest": 3}, "lowest_empty_orbital": {"eV": 1.21, "percent_on_the_guest": 27}}, "+1": {"no_atom_moved_in_this_functional": true, "nearest_atoms_Å": {"P": [2.18, 2.18, 2.18, 2.18]}, "guest_off_its_site_Å": 0.09, "largest_move_of_a_host_atom_Å": 0.28, "the_cell's_moment_μB": 1, "moment_on_the_guest_μB": 0.33, "highest_filled_orbital": {"eV": 0.13, "percent_on_the_guest": 24}, "lowest_empty_orbital": {"eV": 1.33, "percent_on_the_guest": 26}}, "0": {"nearest_atoms_Å": {"P": [2.15, 2.16, 2.19, 2.19]}, "guest_off_its_site_Å": 0.28, "largest_move_of_a_host_atom_Å": 0.36, "the_cell's_moment_μB": 0, "highest_filled_orbital": {"eV": 0.19, "percent_on_the_guest": 22}, "lowest_empty_orbital": {"eV": 2.08, "percent_on_the_guest": 21}}, "-1": {"nearest_atoms_Å": {"P": [2.18, 2.18]}, "guest_off_its_site_Å": 0.28, "largest_move_of_a_host_atom_Å": 0.35, "the_cell's_moment_μB": 1, "moment_on_the_guest_μB": 0.3, "highest_filled_orbital": {"eV": 1.37, "percent_on_the_guest": 23}, "lowest_empty_orbital": {"eV": 2.32, "percent_on_the_guest": 20}}}}}, "structure": {"host": {"relaxed_in": "r²SCAN", "relaxed_by": "our DFT code", "cell": {"a": 4.536}, "sites": [["B", "4a", 0, 0, 0], ["P", "4c", 0.25, 0.25, 0.25]], "starting_structure": "a measured one from the Crystallography Open Database"}, "defect_in_r²SCAN": {"supercell_vectors_Å": [[-6.804, 0.0, 6.804], [0.0, 6.804, 6.804], [-6.804, 6.804, 0.0]], "the_16_nearest_atoms_from_the_guest_by_charge_Å": {"+2": [["P", -1.3, -1.29, 1.2], ["P", 1.3, 1.3, 1.21], ["P", 1.25, -1.24, -1.33], ["P", -1.25, 1.25, -1.33], ["B", -2.3, 0.03, 2.21], ["B", 2.3, -0.03, 2.21], ["B", 0.02, -2.3, 2.22], ["B", -0.02, 2.3, 2.22], ["B", 2.29, -2.29, -0.08], ["B", -2.29, 2.29, -0.08], ["B", -2.29, -2.29, -0.12], ["B", 2.3, 2.3, -0.12], ["B", -0.02, -2.28, -2.36], ["B", -2.28, -0.03, -2.36], ["B", 2.28, 0.03, -2.36], ["B", 0.02, 2.28, -2.36]], "+1": [["P", -1.31, 1.32, -1.15], ["P", 1.32, -1.32, -1.15], ["P", -1.23, -1.24, 1.32], ["P", 1.24, 1.24, 1.32], ["B", -2.29, 0.0, -2.19], ["B", 2.3, 0.01, -2.19], ["B", 0.01, -2.3, -2.19], ["B", 0.01, 2.3, -2.19], ["B", -2.28, -2.28, 0.06], ["B", 2.29, 2.29, 0.06], ["B", -2.31, 2.32, 0.1], ["B", 2.32, -2.31, 0.1], ["B", -2.28, 0.02, 2.37], ["B", 0.02, -2.28, 2.37], ["B", -0.01, 2.29, 2.37], ["B", 2.29, -0.02, 2.37]], "0": [["P", 1.36, -1.37, -0.93], ["P", -1.36, 1.38, -0.95], ["P", -1.16, -1.19, 1.41], ["P", 1.18, 1.16, 1.41], ["B", -2.3, 0.02, -2.02], ["B", 2.32, -0.03, -2.01], ["B", -0.02, 2.31, -2.02], ["B", 0.04, -2.33, -2.01], ["B", -2.26, -2.29, 0.23], ["B", 2.28, 2.27, 0.23], ["B", -2.34, 2.34, 0.29], ["B", 2.35, -2.35, 0.28], ["B", -2.25, -0.01, 2.52], ["B", 0.01, 2.25, 2.52], ["B", 0.01, -2.27, 2.51], ["B", 2.27, -0.01, 2.51]], "-1": [["P", 1.35, -1.36, -0.99], ["P", -1.35, 1.36, -0.99], ["P", 1.15, 1.15, 1.44], ["P", -1.14, -1.15, 1.44], ["B", -2.31, 0.02, -2.03], ["B", 2.31, -0.02, -2.03], ["B", -0.02, 2.31, -2.03], ["B", 0.02, -2.32, -2.03], ["B", -2.26, -2.27, 0.26], ["B", 2.26, 2.26, 0.26], ["B", -2.32, 2.32, 0.27], ["B", 2.32, -2.32, 0.27], ["B", -2.25, -0.01, 2.53], ["B", 2.26, 0.0, 2.53], ["B", 0.01, 2.26, 2.53], ["B", 0.0, -2.26, 2.53]]}}}, "notes": {"on all the methods": ["Charges from +2 to −2 were calculated, in a supercell of 54 atoms whose images lie 9.6 Å apart. There, at one mean-value k-point, away from Γ, VASP relaxed 33 defect structures with PBEsol, and then, with r²SCAN, the best at each charge that the defect held. A relaxation stops, often at its first step in the second functional, once it is predicted to gain under 4 meV more in the first or 8 meV in the second (16 after its first step), and that gain is counted. One that runs out of steps may have up to 50 meV left. The size correction (after Kumagai and Oba) uses a static permittivity of 8.8. Of the structures in PBEsol, 16 began from random distortions, at charges of +2, +1, 0 and −1. Where PBEsol left other forms near the best there, the lowest few were relaxed in r²SCAN too. That stage found no clearly lower state that is counted.", "An electron that might trap itself beside it wasn't sought.", "Only the nearest neighbours are listed, so longer bonds may be left out.", "Every value leaves out spin–orbit coupling, which in r²SCAN hardly changes the host's gap. It is strong in the 5d shell of Ir, so any level or spin that involves that shell is less sure.", "The host was relaxed with its symmetry kept. On a coarser k-mesh that both codes took, VASP's gap with the supercell's PAW files differs from our DFT code's in HSE06 by −0.009 eV (−0.5%), and in DD-RSH-CAM by +0.012 eV (+0.6%).", "DD-RSH-CAM's share of exact exchange comes from the electronic permittivity in r²SCAN, and wasn't made self-consistent. Fitted to the screening in the random-phase approximation on r²SCAN's bands, its inverse range is 1.42 Å⁻¹.", "The search can still miss a lower structure. In 91 settled defects of a random sample, twelve further random starting structures at each charge that they held lowered the least energy at some Fermi level by over 0.1 eV in 11, in r²SCAN's first supercell. The median of those falls was 0.4 eV (17% of the gap), and the largest 1.9 eV. Counting unstable charges too, 27 of 424 states fell by over 0.1 eV. This record's values include no such further random structures.", "To scale any error here, 0.1 eV is 5.1% of this crystal's gap in HSE06. The tests and other runs of ours that the methods' notes cite mostly used earlier builds of the programs."], "on r²SCAN": ["Aligned by the mean electrostatic potential, HSE06's valence-band top lies 0.38 eV below r²SCAN's, and its conduction-band bottom 0.14 eV above r²SCAN's, whose gap is 1.44 eV with the supercell's settings. Unless it is said below, a deep level stays put while those edges move, so its depth changes by that edge's shift.", "With r²SCAN, VASP also relaxed the states that are stable or nearly so in a larger supercell, of 128 atoms whose images lie 12.8 Å apart, and corrected them likewise. That changed their energies by −0.15 eV at +2, +0.10 eV at +1, +0.29 eV at +1 with the hole trapped, +0.38 eV at 0 and +0.32 eV at −1. In that cell they and the perfect crystal were last relaxed with four k-points in place of one, which by itself changed their energies by up to 0.33 eV, except that a state with a trapped or a widely spread carrier kept one, and takes that change from a state without it. The results include those changes, while the structures and the relaxation that follows a capture are the first cell's. Any other charge takes the change of the nearest one that was repeated without a trapped carrier. Counting from the valence-band top, the first cell alone gave (+2/+1) at 0.13 eV; (+1/0) at 0.68 eV. A still larger cell might move (+2/+1), (+1/0) and the formation energy by up to as much again, either way.", "At a charge of 0, it has 4 P at 2.14 to 2.18 Å, where B had 4 P at 1.96 Å, and lies 0.3 Å off the site. At a charge of −1, with one unpaired electron and 44% of the atoms' spin on one Ir, it has 4 P at 2.16 Å, where B had 4 P at 1.96 Å, and lies 0.3 Å off the site. At a charge of +1, with one unpaired electron and 46% of the atoms' spin on one Ir, it has 4 P at 2.19 Å, where B had 4 P at 1.96 Å. At a charge of +2, it has 4 P at 2.20 Å, where B had 4 P at 1.96 Å.", "At a charge of +1 the defect can capture an electron from the conduction-band bottom, which frees 0.99 eV. The atoms then move, by 2.5 amu^½ Å in mass-weighted distance, and give 0.29 eV to phonons. By the forces that set off that motion, the phonons' mean energy is 45 meV. Any error in HSE06's gap passes into these energies. This isn't the light of a transition within Ir's own d or f shells, which wasn't calculated. In our tests of an earlier version of this method in GaN, emission peaks were 0.15 to 0.9 eV too low, or 4 to 26% of its gap. In r²SCAN a larger supercell with four k-points makes the relaxation energy 52% lower. If the defect's level is nearly degenerate, those four can hide a real Jahn–Teller distortion, and that cell's value may itself be too low. Neither cell's value is known to be right. This capture's own is the first cell's, so it and the distance, Huang–Rhys factor, barrier and emission that go with it can't be trusted. The zero-phonon line doesn't depend on it.", "Where Ir has a partly filled d or f shell, its levels are less sure, since r²SCAN misplaces such a shell.", "At a charge of −2, where it isn't stable, the last carriers may be the band's own, which only so small a cell holds near the defect. The level (+2/+1) lies inside r²SCAN's own valence band, and would leave the gap if it moved with that edge to HSE06's. The level (0/−1) lies inside r²SCAN's own conduction band, and would leave the gap if it moved with that edge to HSE06's. The level (0/−1) lies so near the conduction-band bottom that the charge −1 may not be stable.", "The chemical potentials rest on energies at 0 K in r²SCAN, by our DFT code, of the elements, the host and any competing phases, each relaxed within its symmetry and searched for lower magnetic states in small cells. Those phases were picked from lists of known and predicted crystals by earlier calculations and learned potentials' estimates, so one may have been missed. Unmeasured cells that seem to be only the host with a little of the guest weren't counted."], "on HSE06": ["Our DFT code then relaxed the perfect cell and six of the defect's structures in HSE06, on the same lattice. The perfect cell's atoms hardly moved. The valence-band top is the perfect cell's highest level, moved by HSE06's step from its k-point to the true top, and the gap of 2.0 eV is HSE06's by our DFT code.", "At each structure's end our DFT code searched for a lower electronic state, with the net spin free. The atoms were held in that search, so it can miss a state that is lower only once they have moved. For the states that count it found none more than 0.03 eV lower.", "With r²SCAN, VASP also relaxed the states that are stable or nearly so in a larger supercell, of 128 atoms whose images lie 12.8 Å apart, and corrected them likewise. That changed their energies by −0.15 eV at +2, +0.10 eV at +1, +0.38 eV at 0 and +0.32 eV at −1. In that cell they and the perfect crystal were last relaxed with four k-points in place of one, which by itself changed their energies by up to 0.33 eV, except that a state with a trapped or a widely spread carrier kept one, and takes that change from a state without it. HSE06 wasn't run in that cell, and its energies at those charges are given the same changes. A still larger cell might move a level by up to as much again, either way. Any other charge takes the change of the nearest one that was repeated without a trapped carrier. Where its own hole is spread and not trapped, that state takes the change of the one without it.", "As the Fermi level rises through the gap, the defect's charge goes from +2 to +1, then 0, then −1. (+2/+1) lies 0.28 eV above the valence-band top and 1.68 eV below the conduction-band bottom. (+1/0) lies 0.81 eV above the valence-band top and 1.15 eV below the conduction-band bottom. (0/−1) lies 1.84 eV above the valence-band top and 0.12 eV below the conduction-band bottom.", "Counting from the valence-band top, the study from r²SCAN's energies, in the same gap, has (+2/+1) at 0.38 eV; (+1/0) at 0.97 eV; (0/−1) at 1.91 eV.", "At a charge of 0, it has 4 P at 2.16 to 2.19 Å, where B had 4 P at 1.96 Å, and lies 0.3 Å off the site. At a charge of +1, with one unpaired electron and 33% of the atoms' spin on one Ir, it has 4 P at 2.19 Å, where B had 4 P at 1.96 Å. At a charge of +2, it has 4 P at 2.20 Å, where B had 4 P at 1.96 Å.", "The defect's own relaxation in HSE06 gained 0.00 eV at +2, 0.00 eV at +1, 0.01 eV at 0, 0.01 eV at −1 and 0.01 eV at −2.", "At a charge of +1 the defect can capture an electron from the conduction-band bottom, which frees 1.15 eV. The atoms then move, by 2.8 amu^½ Å in mass-weighted distance, and give 0.32 eV to phonons. By the forces that set off that motion, the phonons' mean energy is 44 meV. Any error in HSE06's gap passes into these energies. This isn't the light of a transition within Ir's own d or f shells, which wasn't calculated. This hybrid's light, as it's calculated here, wasn't checked against measurement. In r²SCAN a larger supercell with four k-points makes the relaxation energy 52% lower. If the defect's level is nearly degenerate, those four can hide a real Jahn–Teller distortion, and that cell's value may itself be too low. Neither cell's value is known to be right. This capture's own is the first cell's, so it and the distance, Huang–Rhys factor, barrier and emission that go with it can't be trusted. The zero-phonon line doesn't depend on it.", "Where Ir has a partly filled d or f shell, its levels are less sure, since its starting structures and spins come from semilocal functionals, and a hybrid too can misplace such a shell. That near the valence-band top, and at so high a charge, (+2/+1) may not lie in the gap at all, given the error of the correction for the cell's size."], "on DD-RSH-CAM": ["Our DFT code then relaxed the perfect cell and six of the defect's structures in DD-RSH-CAM, on the same lattice. The perfect cell's atoms hardly moved. The valence-band top is the perfect cell's highest level, moved by DD-RSH-CAM's step from its k-point to the true top, and the gap of 2.0 eV is DD-RSH-CAM's by our DFT code. DD-RSH-CAM's share of exact exchange falls from 100% at short range to 11% at long range, which is the inverse of the crystal's electronic permittivity, and is half way between at 0.3 Å.", "At each structure's end our DFT code searched for a lower electronic state, with the net spin free. The atoms were held in that search, so it can miss a state that is lower only once they have moved. For the states that count it found none more than 0.03 eV lower.", "With r²SCAN, VASP also relaxed the states that are stable or nearly so in a larger supercell, of 128 atoms whose images lie 12.8 Å apart, and corrected them likewise. That changed their energies by −0.15 eV at +2, +0.10 eV at +1, +0.38 eV at 0 and +0.32 eV at −1. In that cell they and the perfect crystal were last relaxed with four k-points in place of one, which by itself changed their energies by up to 0.33 eV, except that a state with a trapped or a widely spread carrier kept one, and takes that change from a state without it. DD-RSH-CAM wasn't run in that cell, and its energies at those charges are given the same changes. A still larger cell might move a level by up to as much again, either way. Any other charge takes the change of the nearest one that was repeated without a trapped carrier. Where its own hole is spread and not trapped, that state takes the change of the one without it.", "As the Fermi level rises through the gap, the defect's charge goes from +2 to +1, then 0, then −1. (+2/+1) lies 0.34 eV above the valence-band top and 1.62 eV below the conduction-band bottom. (+1/0) lies 0.85 eV above the valence-band top and 1.10 eV below the conduction-band bottom. (0/−1) lies 1.87 eV above the valence-band top and 0.09 eV below the conduction-band bottom.", "Counting from the valence-band top, the study from r²SCAN's energies, in HSE06's gap of 2.0 eV, has (+2/+1) at 0.38 eV; (+1/0) at 0.97 eV; (0/−1) at 1.91 eV. That puts (+2/+1) 1.58 eV, (+1/0) 0.99 eV and (0/−1) 0.05 eV below HSE06's conduction-band bottom.", "At a charge of 0, it has 4 P at 2.15 to 2.19 Å, where B had 4 P at 1.96 Å, and lies 0.3 Å off the site. At a charge of +1, with one unpaired electron and 32% of the atoms' spin on one Ir, it has 4 P at 2.18 Å, where B had 4 P at 1.96 Å. At a charge of +2, it has 4 P at 2.19 Å, where B had 4 P at 1.96 Å.", "The defect's own relaxation in DD-RSH-CAM gained 0.00 eV at +2, 0.00 eV at +1, 0.01 eV at 0, 0.01 eV at −1 and 0.01 eV at −2.", "At a charge of +1 the defect can capture an electron from the conduction-band bottom, which frees 1.10 eV. The atoms then move, by 2.8 amu^½ Å in mass-weighted distance, and give 0.30 eV to phonons. By the forces that set off that motion, the phonons' mean energy is 39 meV. Any error in DD-RSH-CAM's gap passes into these energies. This isn't the light of a transition within Ir's own d or f shells, which wasn't calculated. This hybrid's light, as it's calculated here, wasn't checked against measurement. In r²SCAN a larger supercell with four k-points makes the relaxation energy 52% lower. If the defect's level is nearly degenerate, those four can hide a real Jahn–Teller distortion, and that cell's value may itself be too low. Neither cell's value is known to be right. This capture's own is the first cell's, so it and the distance, Huang–Rhys factor, barrier and emission that go with it can't be trusted. The zero-phonon line doesn't depend on it.", "Where Ir has a partly filled d or f shell, its levels are less sure, since its starting structures and spins come from semilocal functionals, and a hybrid too can misplace such a shell.", "The level (0/−1) lies so near the conduction-band bottom that the charge −1 may not be stable."]}, "run_times": ["HSE06 single point, with a search for lower states, in our DFT code, 2 runs (54 atoms): 41 to 46 s each on 8 vCPUs (AMD EPYC, Intel Xeon).", "HSE06 relaxation, with a search for lower states, in our DFT code, 7 runs (54 atoms): 23 to 200 s each on 8 vCPUs (AMD EPYC, Intel Xeon).", "HSE06 band edges of the host in our DFT code (2 atoms): 7 s on 16 vCPUs (AMD EPYC).", "DD-RSH-CAM single point, with a search for lower states, in our DFT code, 2 runs (54 atoms): 80 to 90 s each on 8 vCPUs (AMD EPYC, Intel Xeon).", "DD-RSH-CAM relaxation, with a search for lower states, in our DFT code, 7 runs (54 atoms): 27 to 257 s each on 8 vCPUs (AMD EPYC, Intel Xeon).", "DD-RSH-CAM band edges of the host in our DFT code (2 atoms): 8 s on 16 vCPUs (AMD EPYC).", "HSE06 single point of a reference in our DFT code, 2 runs (1 to 12 atoms): 13 to 16 s each on 8 vCPUs (AMD EPYC).", "r²SCAN single point, with a search for lower states, in our DFT code, 5 runs (54 atoms): 31 to 86 s each on 8 vCPUs (AMD EPYC, Intel Xeon).", "r²SCAN single point of a reference in our DFT code, 2 runs (1 to 12 atoms): 5 to 13 s each on 8 vCPUs (AMD EPYC, Intel Xeon).", "G₀W₀ of the host in our DFT code (2 atoms): 7 s on 16 vCPUs (AMD EPYC).", "G₀W₀ of a doped supercell in our DFT code, 2 runs (54 atoms): 27 to 44 s each on 16 vCPUs (AMD EPYC)."]}